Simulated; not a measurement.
{"step": "WF6* + Si* → WF5* + SiF*", "face": "tetragonal WSi₂(112)", "about": "Part of a network of reactions for the thermal atomic layer deposition of WSi2 on itself. The slab was cut from the crystal at rev-vdW-DF2's lattice (a = 3.226, c = 7.858 Å), and is 8.4 Å thick, with its lowest 57% of atoms held and Si outermost. In rev-vdW-DF2 it had the lowest surface energy of 19 endings of 9 low-index faces that aren't polar, each in its smallest cell, at chemical potentials midway between those of the film's equilibria with its two neighbouring solids. In rev-vdW-DF2's tests of this slab with Cl, CO and an adatom, a finer k-mesh than the energies' moved an energy of adsorption by up to 0.005 eV (0.3%), a wider cell (where the site was the same) by 0.04 eV (2.4%), and more held layers by 0.09 eV (5.5%), where the percentages are of those energies' mean size. Its outer atoms shift off their symmetric places, in patterns that lie within 0.02 eV a cell of one another. The film is taken to be this form of the crystal, though it may grow in another, or be amorphous.", "method": "Plane-wave PAW DFT in our DFT code. rev-vdW-DF2 made the structures and vibrations, from starts that learned potentials proposed, and r²SCAN+rVV10, optB88-vdW and RPBE are single points on those structures. optB88-vdW is close kin to rev-vdW-DF2, so their agreement shows little, and RPBE has no dispersion, so it binds large fragments too weakly. A star marks what is adsorbed. Each fragment is alone in its cell on a clean face, where a film that grows is crowded and rough. Energies are electronic, with no zero-point energy unless they say so. The slab is W24Si60, with its lowest 48 atoms held, in a cell of 1.24 nm² by 27.5 Å, with a dipole correction. Its k-mesh is 2×2 shifted for structures and 3×3 for energies, which are extrapolated from a Gaussian smearing of 0.2 eV. Each energy had a search for lower electronic states. rev-vdW-DF2's also tested for a magnet, and the other methods have spin only where it found one. Wavenumbers are with the slab held still, so by the reduced mass the stretch of a bond to one of its atoms is too low, by up to about half where that atom is much the lighter. Reactants and products are each at their lowest found, and apart, from runs that aren't among those timed here. For a metal complex that any cycle doses, a whole silane, H2, O2, O3 and N2O, that is only among the forms in which it lands from the gas. Atoms count as bonded within 1.22 times the sum of their covalent radii plus 0.1 Å, and hollows of different stacking aren't told apart.", "search": "The learned potential PET-MAD began 36 scans and 80 guesses with the bonds half made, and refined the lowest. Another learned potential climbed from 32 copies of the lowest tops. DFT tried 1 of the lowest paths, and a lower one may exist. Moves between sites and conformers are taken to be faster than the step. One calculator jumped between all these structures, which is the likely cause of any warning on its trajectory's energy.", "known_errors": ["Against 15 barriers of small molecules on Ru, Rh, Ir and NiAl, derived from measurements (three are those of functionals that match molecular beams, one of them RPBE), the mean absolute error was 0.41 eV (46% of the mean size) in rev-vdW-DF2, 0.50 (55%) in r²SCAN+rVV10, 0.35 (39%) in optB88-vdW and 0.16 (18%) in RPBE. On average rev-vdW-DF2 put the 7 from the gas 0.56 eV (77%) too low, the 5 splittings on the surface 0.29 eV (31%) too low and the 3 recombinations 0.28 eV (22%) too high. In rev-vdW-DF2, 29 differences between them of over 0.2 eV (0.87 on average) were 58% off, and 86% had the right sign. So rev-vdW-DF2 missed our pass mark (0.2 eV and 25%, with differences under 50% off and 85% right in sign). RPBE met it. Trends between faces are barely tested. No measured case had a halogen, a precursor or a large ligand, or was on Mo or a silicide.", "In all 26 whole reactions that were checked against tabulated enthalpies (of metal halides, carbonyls and RuO₄), all four methods put the way from the gaseous precursor to the film too far uphill, by a mean 1.6 to 1.9 eV a molecule (47% to 57% of the mean size). Their spread doesn't show this error, and how it's shared among the steps is unknown.", "A random 162 steps were searched again on PET-MAD alone, about three times as hard and from another seed. In rev-vdW-DF2 its top was over 0.1 eV lower (about 14% of a typical barrier) in 24, and that much higher in 11. Only 10 of the lower ones were converged saddles that lead to the products, and those were at most 0.5 eV lower.", "As a test of the program alone, VASP made r²SCAN+rVV10 single points on the same structures for 1099 steps of smaller fragments without spin. Its barriers differed from our DFT code's by a mean 0.004 eV (0.6% of their mean size), and by at most 0.03."], "outcome": "The top is a saddle that was converged on DFT's forces, with a negative curvature along its mode. DFT relaxations from its two sides gave the structures before and after it. Those could stop at 0.05 eV/Å, so either may be a shelf and no true minimum. It's the highest point of a path of several stages, not all of which DFT followed. The reactants are still whole on both sides of this saddle, so it only changes how they're bound. A further search went on from there towards the products, and its top lies 0.17 eV lower in rev-vdW-DF2.", "top_above_the_reactants_eV": {"rev-vdW-DF2": 1.01, "r²SCAN+rVV10": 1.36, "optB88-vdW": 1.02, "RPBE": 0.99, "range": "0.37 eV, 34% of their mean size (0.35 eV without RPBE)"}, "reaction_energy_eV": {"rev-vdW-DF2": -0.63, "r²SCAN+rVV10": -0.65, "optB88-vdW": -0.57, "RPBE": -0.4, "range": "0.25 eV, 44% of their mean size (0.08 eV without RPBE)", "signs": "agree"}, "rates": {"about": "By transition-state theory, at kT/h over the highest in free energy of the top and the two sides, with no tunnelling, diffusion or count of equivalent paths. Where two fragments meet, a constant is per site, and is to be multiplied by both coverages. The adsorbate's atoms vibrate harmonically on a rigid slab, with imaginary modes and those under 50 cm⁻¹ raised to that, which understates the entropy of what is loosely bound.", "°C": [200, 300, 400], "forward": {"rev-vdW-DF2_zero_point_change_to_the_top_eV": 0.01, "rev-vdW-DF2_prefactor_over_the_top_at_300_°C_per_s": "2.9e+12", "log10_rate_constant_per_s": {"rev-vdW-DF2": [1.6, 3.5, 4.8], "r²SCAN+rVV10": [-2.0, 0.5, 2.3], "optB88-vdW": [1.5, 3.4, 4.8], "RPBE": [1.9, 3.7, 5.0], "range": [3.9, 3.2, 2.7], "range_without_RPBE": [3.6, 3.0, 2.5]}}, "backward": {"rev-vdW-DF2_zero_point_change_to_the_top_eV": -0.02, "rev-vdW-DF2_prefactor_over_the_top_at_300_°C_per_s": "1.6e+13", "log10_rate_constant_per_s": {"rev-vdW-DF2": [-4.1, -1.1, 1.1], "r²SCAN+rVV10": [-8.0, -4.3, -1.6], "optB88-vdW": [-3.5, -0.6, 1.5], "RPBE": [-1.4, 1.2, 3.0], "range": [6.6, 5.5, 4.6], "range_without_RPBE": [4.5, 3.7, 3.1]}}}, "in_rev-vdW-DF2": {"apart": {"WF6*": "F to 1 Si (×2)", "Si*": "Si to 4 Si and 1 W", "WF5*": "W to 1 Si and 1 W; F to 1 Si", "SiF*": "Si to 4 Si and 1 W"}, "along_the_path": {"before": {"eV_against_the_top_on_the_structures_mesh": -0.65, "parting_W1–F5_Å": 2.14, "forming_F5–Si8_Å": 3.35, "bonded": "F to 1 Si; Si to 4 Si and 1 W"}, "top": {"eV_against_the_top_on_the_structures_mesh": 0.0, "parting_W1–F5_Å": 1.91, "forming_F5–Si8_Å": 3.31, "bonded": "F to 1 Si; Si to 4 Si and 1 W"}, "after": {"eV_against_the_top_on_the_structures_mesh": -0.41, "parting_W1–F5_Å": 1.89, "forming_F5–Si8_Å": 2.88, "bonded": "W to 1 Si; F to 1 Si; Si to 4 Si and 1 W"}}, "at_the_top": {"bonds_to_the_slab_Å": {"F2–Si(s)": [1.89], "Si8–Si(s)": [2.5, 2.52, 2.6, 2.62], "Si8–W(s)": [2.97]}, "own_bonds_Å": {"W1–F2": 2.09, "W1–F3": 1.88, "W1–F4": 1.86, "W1–F5": 1.91, "W1–F6": 1.85, "W1–F7": 1.87}, "bader_charge_e": -0.72, "bader_charges_e": {"W1": 3.02, "F2": -0.81, "F3": -0.59, "F4": -0.58, "F5": -0.65, "F6": -0.56, "F7": -0.62, "Si8": 0.06}, "work_function_eV": {"clean": 4.63, "with_it": 5.48}, "d_band_centre_of_the_bonded_atoms_when_clean_eV": -0.31, "moment_of_the_cell_μB": 0.54, "largest_move_of_a_slab_atom_Å": 0.52, "wavenumbers_cm-1": "73i 12 25 43 64 74 97 105 140 177 182 227 228 233 245 283 288 326 353 554 612 634 663 678", "structure_Å": "W1 0.00 0.00 3.14; F2 -1.32 0.15 1.52; F3 -1.48 0.85 3.93; F4 -0.88 -1.63 3.30; F5 1.52 -1.08 2.74; F6 0.88 0.21 4.75; F7 0.61 1.67 2.56; Si8 4.09 -1.28 0.66; Si(s) -1.07 0.46 -0.33; Si(s) 3.86 -1.11 -1.82; W(s) 6.31 -1.88 -1.22; Si(s) 5.51 0.50 -0.43; Si(s) 2.25 -2.74 -0.50; Si(s) 4.94 -3.66 0.07"}}, "notes": ["WF6* is taken as it lands from the gas, with no full bond from its W to the slab. A form with one may be much lower, and may be the one in which it lands on another face."], "doubts": ["Some of these results are doubtful; see the notes after them."], "notes_on_the_results": {"doubts": ["SiF* moves distant atoms of the slab by up to 0.41 Å, so its energy may include a change of the face itself."]}, "run_times": ["a search for a fragment's poses with the learned potential PET-MAD (91 atoms): 800 s on 16 vCPUs (AMD EPYC).", "a search for a step's saddles with the learned potential PET-MAD, 2 runs (92 atoms): 2,399 to 4,912 s each on 16 vCPUs (AMD EPYC).", "rev-vdW-DF2 search for a saddle and its ends in our DFT code, with the learned potential PET-MAD choosing the steps, 2 runs (92 atoms): 1,351 to 2,091 s each on 16 vCPUs (AMD EPYC).", "rev-vdW-DF2 relaxation of a slab in our DFT code (84 atoms): 26 s on 16 vCPUs (AMD EPYC).", "rev-vdW-DF2 single point on a slab in our DFT code, with a search for lower electronic states, 3 runs (84 to 92 atoms): 15 to 484 s each on 16 vCPUs (AMD EPYC).", "r²SCAN+rVV10 single point on a slab in our DFT code, with a search for lower electronic states, 2 runs (84 to 92 atoms): 90 to 750 s each on 16 vCPUs (AMD EPYC).", "optB88-vdW single point on a slab in our DFT code, with a search for lower electronic states, 2 runs (84 to 92 atoms): 30 to 330 s each on 16 vCPUs (AMD EPYC).", "RPBE single point on a slab in our DFT code, with a search for lower electronic states, 2 runs (84 to 92 atoms): 39 to 241 s each on 16 vCPUs (AMD EPYC, Intel Xeon).", "searches for saddles and their ends with a learned potential, and not DFT (92 atoms): 37 s on one shared H100.", "rev-vdW-DF2 force constants of an adsorbate by finite differences in our DFT code, 2 runs (92 atoms): 688 to 1,040 s each on 16 vCPUs (AMD EPYC, Intel Xeon)."]}